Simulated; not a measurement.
{"formula": "Hf3PdC", "space_group": "Cmcm", "property": "plasma frequency and Fermi velocity", "method": {"name": "r²SCAN", "program": "The DFT code and BoltzTraP2 26.3.1", "known_error": "In our tests on 28 metals, its plasma frequencies missed the measured ones by 13% in the median and were mostly too high, most of all in the magnets Fe and FeSn, at 1.7 and 2.6 times the measured."}, "notes": ["BoltzTraP2 interpolated the bands from 551 irreducible k-points. The sums over the Fermi surface are at 300 K, without spin–orbit coupling. The plasma frequency is Drude's, unscreened. All electrons are taken to have one mean free path λ, which isn't calculated. Correlations that make electrons heavier are left out."], "values": {"plasma_frequency_eV": 2.64, "rms_fermi_velocity_1e5_m_per_s": 2.84, "resistivity_times_mean_free_path_1e-16_ohm_m2": 22.5, "lowest_plasma_frequency_eV": 1.76, "highest_plasma_frequency_eV": 3.4, "resistivity_times_mean_free_path_along_best_axis_1e-16_ohm_m2": 14.2, "resistivity_times_mean_free_path_along_worst_axis_1e-16_ohm_m2": 45.1}, "structure": {"cell": {"a": 3.295, "b": 11.613, "c": 8.883}, "sites": [["Hf", "4c", 0, 0.0559, 0.25], ["Hf", "8f", 0, 0.3732, 0.0589], ["Pd", "4c", 0, 0.7482, 0.25], ["C", "4a", 0, 0, 0]], "relaxed_in": "r²SCAN", "starting_structure": "a calculated one from the Open Quantum Materials Database"}, "ground_state": {"method": "r²SCAN", "program": "dft", "energy_above_hull_meV_per_atom": 0, "magnetic_order": "none"}, "notes_on_the_results": {"notes": ["The plasma frequency is 3.40 eV along a, 2.49 along c and 1.76 along b, with a root mean square of 2.64. On their own k-mesh, these sums have 0.56 states per eV and atom at the Fermi level.", "The resistivity times λ is 14.2 × 10⁻¹⁶ Ω m² along a, 24.3 along c and 45.1 along b, with a harmonic mean of 22.5."]}, "run_times": {"this_property": ["r²SCAN single point with band energies, 5 runs (10 atoms, 288 k-points): from 11 s (bands at 220 k-points) to 26 s (bands at 320 k-points) on 16 vCPUs (AMD EPYC), summing to 89 s.", "BoltzTraP2, band interpolation and Boltzmann transport, 3 runs (10 atoms, 7 bands): from 7 s (88 irreducible k-points) to 9 s (551 irreducible k-points) on 4 vCPUs (AMD EPYC), summing to 23 s.", "Together these used 25 vCPU-minutes."]}}